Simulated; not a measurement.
{"layers_of": "N", "formula": "N", "series": "Only the coverage changes.", "face": "HfN(100)", "about": "Part of a network of reactions for the thermal atomic layer deposition of HfN on itself. The slab was cut from the crystal at rev-vdW-DF2's lattice (a = 4.529 Å), and is 6.9 Å thick, with its lowest 50% of atoms held and Hf and N outermost. In rev-vdW-DF2 it had the lowest surface energy of 6 endings with the film's own formula, of 6 low-index faces that aren't polar, each in its smallest cell. In rev-vdW-DF2's tests of this slab with Cl, CO and an adatom, a finer k-mesh than the energies' moved an energy of adsorption by up to 0.02 eV (1.1%), a wider cell (where the site was the same) by 0.01 eV (0.6%), and more held layers by 0.07 eV (3.0%), where the percentages are of those energies' mean size. Its low work function can bring the program's warning of density in the vacuum, but 7.5 Å more vacuum moved the energies of NH₃, NH₂ and Br by at most 0.001 eV (0.1% of their binding). Vibrations are taken on a rigid slab, so by the reduced mass the stretch of a bond to one of its N, other than H's, can be a quarter or more too low.", "method": "Plane-wave PAW DFT in our DFT code. rev-vdW-DF2 made the structures and vibrations, from starts that learned potentials proposed, and r²SCAN+rVV10, optB88-vdW and RPBE are single points on those structures. optB88-vdW is close kin to rev-vdW-DF2, so their agreement shows little. RPBE has no dispersion, so it binds large fragments too weakly, to the slab and to each other. A star marks what is adsorbed. Energies are electronic, with no zero-point energy unless they say so. PET-MAD ran with D3 dispersion. The slab is Hf40N40, with its lowest 40 atoms held, in a cell of 1.03 nm² by 22.5 Å, with a dipole correction. Its k-mesh is 2×2 shifted for structures and 3×3 for energies, which are extrapolated from a Gaussian smearing of 0.2 eV. Each energy had a search for lower electronic states. rev-vdW-DF2's also tested for a magnet, and the other methods have spin only where it found one. Each layer is the lowest that was found with every copy whole and touching the slab, and with no atom of the slab over about 1.8 Å from its site. It has to repeat with the cell, so an order that doesn't fit is missed. Copies may not come within bonding distance, of about 1.25 single bonds, except by metal, Si or B atoms, or as bare P. Nothing here tests a layer against breaking up, or against a compound of the film.", "known_errors": ["Against 9 binding energies of H, O and small molecules on Ru, Rh and Ir, derived from measurements, the mean absolute error was 0.33 eV (29% of the mean size) in rev-vdW-DF2, 0.49 (43%) in r²SCAN+rVV10, 0.33 (29%) in optB88-vdW and 0.29 (25%) in RPBE. In rev-vdW-DF2, all of them were too strong. RPBE's error is mostly that of NH₃ and two alkanes, which it binds too weakly or not at all. In rev-vdW-DF2, 7 differences between them of over 0.2 eV (0.61 on average) were 25% off, and 100% had the right sign. So rev-vdW-DF2 missed our pass mark (0.2 eV and 25%, with differences under 50% off and 85% right in sign). Trends between faces are barely tested. No measured case had a halogen, a precursor or a large ligand, or was on Mo or a compound.", "Against the 7 densest layers seen in vacuum on Ru and Rh, the mean absolute error was 0.10 of a layer (17% of the mean size) in rev-vdW-DF2, 0.14 (23%) in r²SCAN+rVV10, 0.10 (17%) in optB88-vdW and 0.08 (14%) in RPBE. Ours end where one more molecule binds by under 30 kT, partly at assumed temperatures, and Cl's and Br's were 56% and 31% too dense in rev-vdW-DF2, though slow sticking may limit the measured ones. Against 2 measured falls of binding with coverage on Ru, the mean absolute error was 0.18 eV (41% of the mean size) in rev-vdW-DF2, 0.15 (34%) in r²SCAN+rVV10, 0.18 (40%) in optB88-vdW and 0.07 (16%) in RPBE. So rev-vdW-DF2 met our pass mark (20% in the layers, and 0.2 eV and 50% in the falls). No measured case was of a large ligand, or on Mo or a compound.", "For 42 random fragments and faces, a search twice as long from another seed differed by 0.010 eV a copy on average over 216 counts (4% of their mean change with coverage), and 0.24 at worst, where no atom of the slab had moved by over 0.8 Å. Where one had, it was 0.037 eV a copy on average over 69 counts (11% of their mean change with coverage), and 0.23 at worst.", "In 54 random cases with no spin in the narrower cells, VASP's r²SCAN+rVV10 gave the changes in a copy's mean energy with coverage within 0.011 eV of this program's on average (2.4% of their mean size), and 0.05 eV at worst."], "search": "At each count the learned potential PET-MAD began 64 to 96 relaxations, of ordered and random arrangements and of changes to the lowest. Another learned potential also ranked the lowest, with short anneals. DFT relaxed up to 4 of each count, and a lower one may exist.", "reaction": "½ N2(g) → N*", "how_to_read": "A further copy's energy is the mean for those added since the row before. Structures have z from the clean slab's highest atom. Only the last listed copy vibrates, with everything else still, and it needn't be a typical one.", "clean_face_in_rev-vdW-DF2": {"sides_Å": [[10.13, 0.0], [0.0, 10.13]], "repeats_of_its_smallest_cell": 10, "work_function_eV": 2.87, "highest_atoms_Å": "Hf 6.09 7.09 -2.32; Hf 7.10 4.05 -2.32; Hf 8.11 1.01 -2.32; Hf 3.05 6.08 -2.32; Hf 4.06 3.04 -2.32; Hf 5.07 0.00 -2.32; Hf 0.01 5.06 -2.32; Hf 1.02 2.03 -2.32; Hf 2.03 9.12 -2.32; Hf 9.12 8.10 -2.32; N 7.10 9.12 -2.30; N 8.11 6.08 -2.30; N 9.13 3.04 -2.30; N 4.06 8.10 -2.30; N 5.07 5.06 -2.30; N 6.09 2.03 -2.30; N 1.02 7.09 -2.30; N 2.03 4.05 -2.30; N 3.05 1.01 -2.30; N 0.01 0.00 -2.30; Hf 7.10 9.11 -0.14; Hf 8.11 6.08 -0.14; Hf 9.12 3.04 -0.14; Hf 4.06 8.10 -0.14; Hf 5.07 5.06 -0.14; Hf 6.09 2.02 -0.14; Hf 1.02 7.09 -0.14; Hf 2.03 4.05 -0.14; Hf 3.05 1.01 -0.14; Hf 0.01 0.00 -0.14; N 6.09 7.09 0.00; N 7.10 4.05 0.00; N 8.11 1.01 0.00; N 3.05 6.08 0.00; N 4.06 3.04 0.00; N 5.07 0.00 0.00; N 0.01 5.06 0.00; N 1.02 2.02 0.00; N 2.04 9.11 0.00; N 9.13 8.10 0.00"}, "layers": [{"copies": 1, "per_nm²": 1.0, "each_further_copy_eV": {"rev-vdW-DF2": 0.37, "r²SCAN+rVV10": 0.01, "optB88-vdW": 0.19, "RPBE": 0.61, "range": "0.60 eV, 203% of their mean size (0.36 eV without RPBE)", "signs": "too near zero to tell"}, "in_rev-vdW-DF2": {"copies_by_their_bonds": {"N to 2 Hf": 1}, "bonds_to_the_slab_Å": {"N–Hf": "2.00"}, "mean_bader_charge_e": -1.38, "work_function_eV": 3.44, "largest_move_of_a_slab_atom_Å": 0.39, "the_last_copy's_wavenumbers_cm-1": "294 498 615", "structure_Å": "N 0.52 3.54 1.59"}}, {"copies": 4, "per_nm²": 3.9, "mean_of_all_copies_eV": {"rev-vdW-DF2": 0.37, "r²SCAN+rVV10": 0.04, "optB88-vdW": 0.2, "RPBE": 0.56}, "in_rev-vdW-DF2": {"copies_by_their_bonds": {"N to 2 Hf": 3, "N to 4 Hf and 1 N": 1}, "bonds_to_the_slab_Å": {"N–Hf": "1.89 to 2.82", "N–N": "1.41"}, "to_the_nearest_other_copy_Å": "3.53 to 4.86", "mean_bader_charge_e": -1.28, "work_function_eV": 5.03, "largest_move_of_a_slab_atom_Å": 1.41, "the_last_copy_is_bonded": "N to 4 Hf and 1 N", "the_last_copy's_wavenumbers_cm-1": "188 219 707", "structure_Å": "N 2.23 3.29 1.96; N 3.37 10.08 2.09; N 7.57 2.51 1.57; N 6.18 7.16 1.02"}}, {"copies": 6, "per_nm²": 5.8, "mean_of_all_copies_eV": {"rev-vdW-DF2": 0.45, "r²SCAN+rVV10": 0.18, "optB88-vdW": 0.32, "RPBE": 0.68}, "in_rev-vdW-DF2": {"copies_by_their_bonds": {"N to 2 Hf": 3, "N to 3 Hf and 1 N": 3}, "bonds_to_the_slab_Å": {"N–Hf": "1.89 to 2.75", "N–N": "1.43 to 1.47"}, "to_the_nearest_other_copy_Å": "3.40 to 3.65", "mean_bader_charge_e": -1.17, "work_function_eV": 5.38, "largest_move_of_a_slab_atom_Å": 1.4, "the_last_copy_is_bonded": "N to 3 Hf and 1 N", "the_last_copy's_wavenumbers_cm-1": "273 410 607", "structure_Å": "N 3.74 8.86 2.03; N 9.02 8.55 1.06; N 9.82 5.25 1.09; N 7.49 2.50 1.69; N 3.01 2.06 2.15; N 3.37 5.61 1.09"}}, {"copies": 8, "per_nm²": 7.8, "mean_of_all_copies_eV": {"rev-vdW-DF2": 0.48, "r²SCAN+rVV10": 0.26, "optB88-vdW": 0.39, "RPBE": 0.79}, "in_rev-vdW-DF2": {"copies_by_their_bonds": {"N to 3 Hf and 1 N": 4, "N to 2 Hf": 2, "N to 2 Hf and 1 N": 1, "N to 4 Hf and 1 N": 1}, "bonds_to_the_slab_Å": {"N–Hf": "1.94 to 2.57", "N–N": "1.44 to 1.52"}, "to_the_nearest_other_copy_Å": "2.86 to 3.43", "mean_bader_charge_e": -1.13, "work_function_eV": 4.73, "largest_move_of_a_slab_atom_Å": 1.55, "the_last_copy_is_bonded": "N to 2 Hf", "the_last_copy's_wavenumbers_cm-1": "277 594 672", "structure_Å": "N 6.94 3.30 1.00; N 0.95 2.59 1.26; N 1.48 -0.93 1.22; N 3.13 6.48 1.09; N 4.14 1.38 2.28; N 4.21 3.62 0.10; N 8.29 10.74 1.07; N 7.31 5.98 1.93"}}, {"copies": 10, "per_nm²": 9.7, "mean_of_all_copies_eV": {"rev-vdW-DF2": 0.5, "r²SCAN+rVV10": 0.29, "optB88-vdW": 0.42, "RPBE": 0.83}, "in_rev-vdW-DF2": {"copies_by_their_bonds": {"N to 3 Hf and 1 N": 4, "N to 4 Hf and 1 N": 4, "N to 2 Hf": 2}, "bonds_to_the_slab_Å": {"N–Hf": "1.92 to 2.74", "N–N": "1.41 to 1.53"}, "to_the_nearest_other_copy_Å": "2.74 to 3.38", "copies_under_a_slab_atom": 1, "mean_bader_charge_e": -1.11, "work_function_eV": 5.01, "largest_move_of_a_slab_atom_Å": 1.54, "the_last_copy_is_bonded": "N to 4 Hf and 1 N", "the_last_copy's_wavenumbers_cm-1": "359 404 605", "structure_Å": "N 2.12 9.74 0.76; N 0.39 4.75 1.25; N 3.78 3.20 1.16; N 8.07 2.48 2.09; N 7.24 1.27 -0.22; N 6.69 4.79 1.19; N 2.66 7.46 2.41; N 9.49 7.97 1.09; N 6.02 7.52 1.06; N 5.07 10.40 1.19"}}, {"copies": 11, "per_nm²": 10.7, "mean_of_all_copies_eV": {"rev-vdW-DF2": 0.5, "r²SCAN+rVV10": 0.28, "optB88-vdW": 0.4, "RPBE": 0.8}, "in_rev-vdW-DF2": {"copies_by_their_bonds": {"N to 3 Hf and 1 N": 5, "N to 4 Hf and 1 N": 3, "N to 2 Hf": 3}, "bonds_to_the_slab_Å": {"N–Hf": "1.90 to 2.66", "N–N": "1.44 to 1.53"}, "to_the_nearest_other_copy_Å": "2.84 to 3.34", "copies_under_a_slab_atom": 1, "mean_bader_charge_e": -1.16, "work_function_eV": 5.31, "largest_move_of_a_slab_atom_Å": 1.61, "the_last_copy_is_bonded": "N to 4 Hf and 1 N", "the_last_copy's_wavenumbers_cm-1": "278 317 676", "structure_Å": "N 4.96 0.17 1.23; N 1.20 1.47 1.28; N 8.08 2.31 2.45; N 5.38 7.26 -0.09; N 0.50 4.81 1.40; N 7.47 0.91 0.06; N 2.76 7.55 2.32; N 7.14 7.89 2.04; N 9.88 8.04 1.03; N 6.83 4.57 1.24; N 3.97 3.22 1.09"}}, {"copies": 12, "per_nm²": 11.7, "mean_of_all_copies_eV": {"rev-vdW-DF2": 0.61, "r²SCAN+rVV10": 0.41, "optB88-vdW": 0.53, "RPBE": 0.96}, "in_rev-vdW-DF2": {"copies_by_their_bonds": {"N to 3 Hf and 1 N": 5, "N to 4 Hf and 1 N": 5, "N to 2 Hf": 2}, "bonds_to_the_slab_Å": {"N–Hf": "1.92 to 2.71", "N–N": "1.43 to 1.52"}, "to_the_nearest_other_copy_Å": "2.80 to 3.10", "copies_under_a_slab_atom": 1, "mean_bader_charge_e": -1.12, "work_function_eV": 5.33, "largest_move_of_a_slab_atom_Å": 1.71, "the_last_copy_is_bonded": "N to 4 Hf and 1 N", "the_last_copy's_wavenumbers_cm-1": "322 476 626", "structure_Å": "N 4.52 2.93 1.03; N 7.87 2.29 2.46; N 3.09 5.33 1.21; N 7.73 0.75 -0.04; N 7.09 4.75 1.23; N 8.80 8.22 1.15; N 5.29 0.11 1.32; N 2.66 7.84 2.69; N 5.47 7.23 0.91; N 1.12 2.24 1.14; N 1.98 -0.46 0.26; N 10.15 5.24 1.21"}}], "denser_layers": "With 13 copies PET-MAD's relaxations left no such layer: two copies came within bonding distance (31 starts); one of the slab's atoms left its site (1 start). DFT didn't try that count. So the last row is where the search ended, and a real layer may saturate before or after it.", "doubts": ["Some of these results are doubtful; see the notes after them."], "notes_on_the_results": {"doubts": ["With 4, 6, 10, 11, 12 in the cell, the vibrating copy is bonded to a light atom of the slab, which is held still. By the reduced mass that can put the bond's stretch a quarter or more too low.", "With 4, 6, 8, 10, 11, 12 in the cell, atoms of the slab move by up to 1.7 Å, which the listed structures don't show. So those energies include a lifting of atoms or a rebuilding of the face, which wasn't searched for itself. They can lie several eV a cell above the lowest, so no further copy's energy is listed between such a row and the next."]}, "run_times": ["a search for a fragment's layers with the learned potential PET-MAD (94 atoms): 1,699 s on 16 vCPUs (AMD EPYC).", "anneals by molecular dynamics, and relaxations with a learned potential, and not DFT, 7 runs (81 to 92 atoms): 34 to 100 s each on one shared H100.", "relaxations with a learned potential, and not DFT, 7 runs (81 to 92 atoms): 1 to 3 s each on one shared H100.", "rev-vdW-DF2 relaxation of a slab in our DFT code, 26 runs (80 to 92 atoms): 41 to 608 s each on 16 vCPUs (AMD EPYC, Intel Xeon).", "rev-vdW-DF2 single point on a slab in our DFT code, with a search for lower electronic states, 9 runs (80 to 92 atoms): 29 to 807 s each on 16 vCPUs (AMD EPYC, Intel Xeon).", "r²SCAN+rVV10 single point on a slab in our DFT code, with a search for lower electronic states, 8 runs (80 to 92 atoms): 157 to 565 s each on 16 vCPUs (AMD EPYC, Intel Xeon).", "optB88-vdW single point on a slab in our DFT code, with a search for lower electronic states, 8 runs (80 to 92 atoms): 61 to 164 s each on 16 vCPUs (AMD EPYC, Intel Xeon).", "RPBE single point on a slab in our DFT code, with a search for lower electronic states, 8 runs (80 to 92 atoms): 47 to 199 s each on 16 vCPUs (AMD EPYC, Intel Xeon).", "rev-vdW-DF2 force constants of an adsorbate by finite differences in our DFT code, 7 runs (81 to 92 atoms): 93 to 247 s each on 16 vCPUs (AMD EPYC, Intel Xeon)."]}